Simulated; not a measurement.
{"material": "amorphous Si₆₀Ba₄₀ oxynitride with 20% N", "family": "silicate glasses and oxynitrides", "design": {"base": "Si", "second": "Ba", "second_percent": 40, "third": null, "third_percent": 0, "fourth": null, "fourth_percent": 0, "nitrogen": 20}, "nominal_atomic_percent": {"Ba": 16.3, "N": 11.85, "O": 47.41, "Si": 24.44}, "method": "One cell of this glass, which learned potentials quenched from the melt and DFT then relaxed. One cell's values scatter about the glass's. Springs kept the hot anions from pairing. So fast a quench leaves more disorder than a real glass has, and the composition may really crystallise or unmix. VASP then calculated the cells in r²SCAN+rVV10 at one k-point, without spin. A cell counts as relaxed if no force is over 0.15 eV/Å. A learned potential proposes how the ions follow a strain or a field, and directions in which it slides are pinned. That can leave one cell's modulus a fifth too high. The moduli are Voigt's averages, an upper bound. Neighbours are counted within 1.32 times the cation's usual distance to its three nearest anions, and their means are over the cations. The mean bond length averages each kind of bond's median. The formation energy is from the elements' crystals and molecules, whose runs had their own cutoff and k-meshes, with no correction. The electrons' responses are plain r²SCAN's. The spectrum is of independent electrons on a finer mesh, with the empty bands raised by HSE06's shift. Tauc's line is fitted where α is 30,000 to 200,000 per cm, and no gap is given where it ends well below the cells' lowest transitions. The index is at 633 nm, from ε∞ in a finite field, with that spectrum's dispersion.", "check_against_measurements": {"summary": "Against measurements on dense films and bulk glasses of oxides and oxynitrides, this method's mean error, and its root-mean-square error in a change, were: density 1% low and 5% (45 cases); Young's modulus 18% low and 21% (29 cases); index 1% high and 3% (34 cases); dielectric constant κ 3% low and 37% (76 cases); Tauc gap 13% low and 23% (31 cases, and 1 with no value). Over amorphous materials of all sorts, they were 1% high and 2% for 50 bond lengths, and 1% high and 13% for 53 coordination numbers. No formation energy or thermal conductivity was compared.", "properties": {"density": {"bar": "met", "least_change_taken_as_resolved": "12%"}, "Young's modulus": {"bar": "missed, with an error in a change of 21% (23% among films), against a bar of 11% and 64% for predicting no change", "least_change_taken_as_resolved": "26%"}, "refractive index": {"bar": "missed, with an error in a change of 4.1% among films, against a bar of 3.5% and 19% for predicting no change", "least_change_taken_as_resolved": "7%"}, "dielectric constant κ": {"bar": "missed, with an error in a change of 37% (45% among films), against a bar of 15% and 90% for predicting no change", "least_change_taken_as_resolved": "45%"}, "Tauc gap": {"bar": "missed, with an error in a change of 23%, against a bar of 9% and 39% for predicting no change", "least_change_taken_as_resolved": "26%"}, "mean bond length": {"bar": "missed, with an error in a change of 2.7% among films, against a bar of 2% and 22% for predicting no change", "least_change_taken_as_resolved": "4%"}, "mean coordination number": {"bar": "missed, with an error in a change of 13% (15% among films), against a bar of 10% and 69% for predicting no change", "least_change_taken_as_resolved": "17%"}}}, "atoms_in_the_cell": {"Ba": 17, "N": 12, "O": 47, "Si": 24}, "density_g_per_cm3": 4.139, "youngs_modulus_gpa": 68.905, "mean_coordination": 5.61, "mean_bond_length_angstrom": 2.349, "formation_energy_ev_per_atom": -2.751, "bulk_modulus_gpa": 54.611, "shear_modulus_gpa": 26.713, "failures": [], "structure_from_the_learned_potential": {"cubic_cell_side_angstrom": 11.677, "positions_angstrom": {"Ba": [[9.05, 6.14, 3.619], [11.062, 0.927, 4.863], [2.937, 8.669, 8.249], [3.382, 2.678, 1.735], [8.351, 6.179, 10.302], [10.382, 9.083, 10.337], [0.302, 7.895, 5.486], [1.852, 5.263, 10.75], [2.689, 6.581, 2.923], [10.788, 4.821, 7.227], [5.459, 6.656, 6.222], [6.61, 3.444, 4.022], [8.586, 11.486, 1.317], [3.555, 0.462, 5.79], [6.784, 2.935, 10.881], [1.508, 1.836, 8.484], [4.907, 9.277, 0.262]], "N": [[9.492, 10.096, 3.493], [3.714, 6.018, 8.504], [0.366, 5.494, 1.894], [3.2, 10.546, 3.848], [6.645, 0.848, 9.428], [5.966, 11.637, 7.141], [11.262, 5.324, 4.691], [2.378, 9.009, 1.659], [5.65, 5.465, 10.782], [5.364, 9.789, 9.315], [7.346, 9.172, 7.423], [4.856, 9.445, 5.943]], "O": [[6.248, 6.113, 3.878], [0.422, 9.185, 8.371], [4.124, 2.593, 10.805], [1.155, 10.162, 11.201], [9.672, 1.685, 9.942], [3.037, 4.774, 6.029], [1.407, 6.563, 7.252], [2.23, 0.881, 11.012], [4.699, 0.197, 0.163], [9.832, 6.735, 0.574], [9.478, 7.427, 7.876], [6.112, 7.212, 8.816], [0.482, 10.158, 3.346], [1.657, 4.229, 8.299], [11.064, 7.911, 2.621], [0.769, 11.164, 6.591], [0.126, 3.189, 10.624], [1.752, 2.368, 5.754], [7.239, 10.378, 4.986], [1.841, 4.059, 3.657], [1.721, 0.006, 1.722], [8.473, 4.125, 8.632], [10.081, 9.814, 6.814], [8.63, 4.011, 2.502], [9.702, 2.497, 0.666], [5.776, 6.858, 1.437], [8.701, 8.212, 5.356], [7.764, 8.738, 10.202], [7.374, 8.422, 3.067], [6.884, 2.542, 7.081], [0.523, 7.611, 0.151], [8.666, 0.716, 7.56], [11.428, 0.72, 11.644], [4.001, 2.854, 4.412], [11.191, 3.097, 2.91], [10.821, 2.138, 7.479], [5.778, 4.056, 1.49], [2.835, 8.042, 5.045], [4.814, 8.347, 3.371], [2.839, 8.141, 10.804], [3.949, 0.384, 9.172], [7.634, 4.834, 6.101], [10.845, 11.469, 8.709], [3.593, 5.294, 0.961], [5.983, 4.722, 8.194], [9.138, 1.496, 3.041], [10.57, 10.022, 1.079]], "Si": [[11.247, 6.832, 1.317], [10.792, 9.555, 2.595], [5.218, 5.811, 9.206], [7.341, 4.093, 7.496], [2.032, 10.301, 2.674], [9.671, 2.836, 2.313], [8.917, 8.615, 6.977], [9.968, 1.169, 8.408], [3.906, 9.175, 4.574], [7.099, 1.09, 7.815], [0.224, 4.595, 3.351], [1.763, 8.724, 0.151], [2.633, 3.502, 5.03], [6.318, 10.14, 6.356], [11.451, 10.398, 7.584], [6.066, 7.398, 2.963], [2.476, 5.386, 7.526], [5.198, 5.369, 0.721], [6.676, 8.786, 9.004], [3.881, 1.017, 10.74], [1.179, 11.655, 0.18], [8.229, 9.343, 4.21], [5.481, 11.4, 8.894], [10.747, 2.141, 11.12]]}}, "structure_relaxed_by_dft": {"cubic_cell_side_angstrom": 11.638, "positions_angstrom": {"Ba": [[9.061, 6.163, 3.548], [10.985, 0.877, 4.829], [2.951, 8.646, 8.209], [3.363, 2.62, 1.764], [8.267, 6.161, 10.317], [10.385, 8.99, 10.3], [0.262, 7.897, 5.489], [1.976, 5.131, 10.698], [2.569, 6.558, 2.999], [10.758, 4.795, 7.208], [5.531, 6.655, 6.214], [6.599, 3.41, 4.055], [8.643, 11.401, 1.172], [3.516, 0.454, 5.811], [6.722, 2.926, 10.885], [1.481, 1.815, 8.424], [4.914, 9.352, 0.34]], "N": [[9.504, 10.017, 3.473], [3.71, 6.007, 8.419], [0.318, 5.389, 1.848], [3.266, 10.557, 3.793], [6.588, 0.889, 9.4], [5.926, 11.617, 7.121], [11.226, 5.286, 4.662], [2.399, 8.983, 1.654], [5.557, 5.431, 10.769], [5.337, 9.796, 9.321], [7.318, 9.159, 7.427], [4.867, 9.41, 5.919]], "O": [[6.288, 6.078, 3.871], [0.438, 9.133, 8.344], [3.943, 2.683, 10.688], [1.175, 10.098, 11.138], [9.608, 1.652, 9.896], [3.019, 4.786, 5.942], [1.389, 6.555, 7.212], [2.155, 0.871, 10.949], [4.648, 0.351, 0.169], [9.818, 6.789, 0.546], [9.432, 7.401, 7.884], [6.073, 7.222, 8.839], [0.531, 10.108, 3.381], [1.655, 4.204, 8.214], [11.144, 7.854, 2.598], [0.799, 11.113, 6.564], [0.126, 3.15, 10.543], [1.732, 2.356, 5.745], [7.26, 10.386, 4.991], [1.813, 3.978, 3.608], [1.696, 0.006, 1.706], [8.473, 4.099, 8.654], [10.061, 9.774, 6.79], [8.589, 4.01, 2.51], [9.642, 2.525, 0.63], [5.788, 6.837, 1.425], [8.648, 8.177, 5.354], [7.742, 8.747, 10.214], [7.316, 8.435, 3.066], [6.888, 2.56, 7.051], [0.607, 7.522, 0.122], [8.61, 0.662, 7.541], [11.33, 0.696, 11.623], [3.985, 2.812, 4.397], [11.108, 3.009, 2.909], [10.749, 2.117, 7.413], [5.75, 4.02, 1.494], [2.765, 8.106, 5.045], [4.76, 8.252, 3.387], [2.936, 8.131, 10.767], [3.898, 0.411, 9.127], [7.665, 4.852, 6.113], [10.827, 11.427, 8.681], [3.564, 5.298, 1.081], [5.998, 4.732, 8.194], [9.009, 1.447, 2.953], [10.646, 9.978, 1.078]], "Si": [[11.249, 6.777, 1.274], [10.824, 9.494, 2.596], [5.181, 5.806, 9.189], [7.354, 4.098, 7.502], [2.059, 10.278, 2.663], [9.589, 2.803, 2.283], [8.877, 8.592, 6.975], [9.916, 1.145, 8.363], [3.899, 9.168, 4.559], [7.059, 1.104, 7.792], [0.19, 4.511, 3.32], [1.818, 8.671, 0.138], [2.609, 3.477, 4.994], [6.31, 10.128, 6.343], [11.435, 10.355, 7.562], [6.046, 7.36, 2.96], [2.466, 5.377, 7.454], [5.155, 5.357, 0.761], [6.648, 8.795, 9.014], [3.787, 1.09, 10.67], [1.131, 11.588, 0.17], [8.214, 9.323, 4.2], [5.438, 11.394, 8.874], [10.688, 2.127, 11.061]]}}, "run_times": ["melt and quench on the learned potential PET-MAD-S 1.6 (with VASP's single points, to correct its pressure), 6 runs (100 to 103 atoms): 4,099 to 9,682 s each on 4 vCPUs (AMD EPYC, Intel Xeon).", "r²SCAN+rVV10 relaxation in VASP, 6 runs (100 to 103 atoms): 643 to 1,354 s each on 16 vCPUs (AMD EPYC, Intel Xeon).", "r²SCAN response to a field in VASP, 4 runs (100 to 103 atoms): 866 to 1,842 s each on 16 vCPUs (AMD EPYC, Intel Xeon).", "r²SCAN+rVV10 force constants in VASP, 4 runs (100 to 103 atoms): 587 to 1,056 s each on 16 vCPUs (AMD EPYC, Intel Xeon).", "r²SCAN+rVV10 elastic constants in VASP, 5 runs (100 to 103 atoms): 969 to 1,744 s each on 16 vCPUs (AMD EPYC, Intel Xeon).", "HSE06 levels in VASP, 4 runs (100 to 103 atoms): 194 to 288 s each on 16 vCPUs (AMD EPYC, Intel Xeon).", "r²SCAN optical spectrum in VASP, 4 runs (100 to 103 atoms): 901 to 1,084 s each on 16 vCPUs (AMD EPYC, Intel Xeon).", "r²SCAN+rVV10 elastic constants in VASP, with no result: 1,697 s on 16 vCPUs (AMD EPYC)."]}